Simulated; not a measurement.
{"formula": "Fe(O2)F2", "space_group": "P-1", "property": "Bader charges", "method": {"name": "r²SCAN+U+rVV10 (U = 2.5 eV on Fe), with Bader's analysis of the density", "program": "our DFT code", "known_error": "In our tests on over 100 crystals, our DFT code's and VASP's mean charges of an element differed by 0.01 e in the median, and by about 0.3 e at most, in perchlorates, where our DFT code's match a calculation with all the electrons."}, "notes": ["A Bader charge is not an oxidation state: in a salt it's usually smaller, and in an alloy it also counts how the atoms share the space.", "Our own script averages the atoms' charges, and gives any maximum of the density on a bond between two like atoms of a non-metal or metalloid to those atoms.", "The remaining notes are on the crystal's structure and ground state.", "In our tests on oxides, the gap in r²SCAN with a U missed measured ones by 0.5 eV on average, and was about as often too wide as too narrow.", "r²SCAN+U+rVV10 can choose the wrong magnetic order, or give one to a crystal that really has none."], "caution": "The crystal's structure or ground state is in some doubt; see the notes after the results.", "values": {"mean_charges_e": {"Fe": 1.6, "O": -0.01, "F": -0.79}, "mean_basin_volumes_Å3": {"Fe": 10.1, "O": 14.6, "F": 14.1}}, "structure": {"cell": {"a": 3.21, "b": 3.226, "c": 7.341, "alpha": 89.88, "beta": 86.01, "gamma": 62.84}, "sites": [["Fe", "1a", 0, 0, 0], ["O", "2i", 0.0782, 0.8831, 0.5652], ["F", "2i", 0.3512, 0.3171, 0.8753]], "relaxed_in": "r²SCAN+U+rVV10 (U = 2.5 eV on Fe)", "starting_structure": "a calculated one from the Alexandria database"}, "ground_state": {"method": "r²SCAN+U+rVV10", "program": "our DFT code", "energy_above_hull_meV_per_atom": 198, "magnetic_order": "antiferromagnetic", "kind_of_order_is_decided_in_this_method": null}, "notes_on_the_results": {"notes": ["The remaining notes are on the crystal's structure and ground state.", "The crystal's relaxation began in space group C2/m with 5 atoms in the primitive cell, and didn't keep that symmetry.", "The crystal holds O₂ or O₃ units that are hardly reduced. They gain from oxygen's fitted energy without having reacted, so it looks more stable than it is."]}, "run_times": {"this_property": ["Our DFT code, r²SCAN+U+rVV10 single point with Bader charges (10 atoms, 288 k-points, spin-polarised): 45 s on 16 vCPUs (Intel Xeon)."]}}